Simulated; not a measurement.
{"series": "Permittivity and gap: rock-salt MgO with n times 1 Zn for Mg, with its cations in a quasi-random order, stress-free", "what_changes": "the share", "about": "These values are gathered from the members' own records, and the series may have further members that aren't given here. A pair of members is compared in the methods that have both. The methods disagree on it if two put it in opposite orders, each by more than any stated margin, and it's otherwise too close to tell if one is within that margin. Signs are counted likewise. A percentage is null where the mean size is within the margin. Agreement between methods doesn't show that they're right.", "quantities": [{"quantity": "1000 over the mean static permittivity", "methods_and_checks": [{"for": ["n = 0"], "about": "DFT in VASP at 0 K, in small ordered cells, from structures that the learned potential PET-MAD proposed. Each functional has its own relaxations. Of the checks against measurements that bear on such cells, r²SCAN+rVV10 passed 2 and missed none, as the members' records say. Measured films of about Mg₁₃Be₃O₁₆ have a permittivity of 18 (Lee and others), nearly twice MgO's, which this method misses: r²SCAN+rVV10 gives about 9.6, against MgO's 9.5."}, {"for": ["n = 1 in 16 formula units, Mg₁₅ZnO₁₆", "n = 2 in 16 formula units, Mg₁₄Zn₂O₁₆", "n = 4 in 16 formula units, Mg₁₂Zn₄O₁₆", "n = 8 in 16 formula units, Mg₈Zn₈O₁₆"], "about": "DFT in VASP at 0 K, in small ordered cells, from structures that the learned potential PET-MAD proposed. Each functional has its own relaxations. Of the checks against measurements that bear on such cells, r²SCAN+rVV10 passed 2 and missed 1, as the members' records say. It missed the check of changes with doping and alloying. A doped cell is one arrangement in one shape of cell, either of which can decide the sign of a change. Measured films of about Mg₁₃Be₃O₁₆ have a permittivity of 18 (Lee and others), nearly twice MgO's, which this method misses: r²SCAN+rVV10 gives about 9.6, against MgO's 9.5."}], "members": [{"member": "n = 0", "r²SCAN+rVV10": 105.7, "PBEsol": 99.1, "LDA": 106.3}, {"member": "n = 1 in 16 formula units, Mg₁₅ZnO₁₆", "r²SCAN+rVV10": 100.4, "PBEsol": 93.4, "LDA": 100.3}, {"member": "n = 2 in 16 formula units, Mg₁₄Zn₂O₁₆", "r²SCAN+rVV10": 95.1, "PBEsol": 88.0, "LDA": 94.6}, {"member": "n = 4 in 16 formula units, Mg₁₂Zn₄O₁₆", "r²SCAN+rVV10": 85.2, "PBEsol": 78.3, "LDA": 84.3}, {"member": "n = 8 in 16 formula units, Mg₈Zn₈O₁₆", "note": "As the cell repeats, its added Zn atoms form an endless network of sites under 4 Å apart.", "r²SCAN+rVV10": 68.2, "PBEsol": 61.4, "LDA": 66.3}], "agreement": {"margin": 0.8, "all methods": {"on_each_member's_sign": {"agree": 5, "disagree": 0}, "on_each_pair's_order": {"agree": 10, "disagree": 0}}, "PBEsol against r²SCAN+rVV10": {"on_each_member's_sign": {"agree": 5, "disagree": 0}, "on_each_pair's_order": {"agree": 10, "disagree": 0}, "mean_difference": -6.88, "mean_absolute_difference_as_percent_of_the_mean_size": 7.6, "mean_absolute_difference_in_changes_between_members_as_percent_of_their_mean_size": 1.3}, "LDA against r²SCAN+rVV10": {"on_each_member's_sign": {"agree": 5, "disagree": 0}, "on_each_pair's_order": {"agree": 10, "disagree": 0}, "mean_difference": -0.56, "mean_absolute_difference_as_percent_of_the_mean_size": 0.9, "mean_absolute_difference_in_changes_between_members_as_percent_of_their_mean_size": 6.4}}}, {"quantity": "the permittivity between fields of ±1 MV/cm along the most polarisable axis", "methods_and_checks": [{"for": ["n = 0"], "about": "DFT in VASP at 0 K, in small ordered cells, from structures that the learned potential PET-MAD proposed. Each functional has its own relaxations. For such cells it has no check against measurements."}, {"for": ["n = 1 in 16 formula units, Mg₁₅ZnO₁₆", "n = 2 in 16 formula units, Mg₁₄Zn₂O₁₆", "n = 4 in 16 formula units, Mg₁₂Zn₄O₁₆", "n = 8 in 16 formula units, Mg₈Zn₈O₁₆"], "about": "DFT in VASP at 0 K, in small ordered cells, from structures that the learned potential PET-MAD proposed. Each functional has its own relaxations. For such cells it has no check against measurements. A doped cell is one arrangement in one shape of cell, either of which can decide the sign of a change."}], "members": [{"member": "n = 0", "r²SCAN+rVV10": 9.47, "PBEsol": 10.1, "LDA": 9.4}, {"member": "n = 1 in 16 formula units, Mg₁₅ZnO₁₆", "r²SCAN+rVV10": 9.96, "PBEsol": 10.7, "LDA": 9.96}, {"member": "n = 2 in 16 formula units, Mg₁₄Zn₂O₁₆", "r²SCAN+rVV10": 10.5, "PBEsol": 11.4, "LDA": 10.6}, {"member": "n = 4 in 16 formula units, Mg₁₂Zn₄O₁₆", "r²SCAN+rVV10": 11.6, "PBEsol": 12.8, "LDA": 11.9}, {"member": "n = 8 in 16 formula units, Mg₈Zn₈O₁₆", "note": "As the cell repeats, its added Zn atoms form an endless network of sites under 4 Å apart.", "r²SCAN+rVV10": 14.7, "PBEsol": 16.3, "LDA": 15.1}], "agreement": {"margin": 0.4, "all methods": {"on_each_member's_sign": {"agree": 5, "disagree": 0}, "on_each_pair's_order": {"agree": 10, "disagree": 0}}, "PBEsol against r²SCAN+rVV10": {"on_each_member's_sign": {"agree": 5, "disagree": 0}, "on_each_pair's_order": {"agree": 10, "disagree": 0}, "mean_difference": 1.01, "mean_absolute_difference_as_percent_of_the_mean_size": 9.0, "mean_absolute_difference_in_changes_between_members_as_percent_of_their_mean_size": 19.8}, "LDA against r²SCAN+rVV10": {"on_each_member's_sign": {"agree": 5, "disagree": 0}, "on_each_pair's_order": {"agree": 10, "disagree": 0}, "mean_difference": 0.146, "mean_absolute_difference_as_percent_of_the_mean_size": 1.5, "mean_absolute_difference_in_changes_between_members_as_percent_of_their_mean_size": 10.2}}}, {"quantity": "the gap, in eV", "methods_and_checks": [{"for": ["n = 0"], "about": "DFT in VASP at 0 K, in small ordered cells, from structures that the learned potential PET-MAD proposed. Each functional has its own relaxations, but for the hybrids and any G₀W₀, which are on the r²SCAN+rVV10 structures. Of the checks against measurements that bear on such cells, HSE06 passed 1 and missed none, as the members' records say."}, {"for": ["n = 1 in 16 formula units, Mg₁₅ZnO₁₆", "n = 2 in 16 formula units, Mg₁₄Zn₂O₁₆", "n = 4 in 16 formula units, Mg₁₂Zn₄O₁₆", "n = 8 in 16 formula units, Mg₈Zn₈O₁₆"], "about": "DFT in VASP at 0 K, in small ordered cells, from structures that the learned potential PET-MAD proposed. Each functional has its own relaxations, but for the hybrids and any G₀W₀, which are on the r²SCAN+rVV10 structures. Of the checks against measurements that bear on such cells, HSE06 passed 1 and missed none, as the members' records say. A doped cell is one arrangement in one shape of cell, either of which can decide the sign of a change."}], "members": [{"member": "n = 0", "r²SCAN+rVV10": 5.75, "PBEsol": 4.65, "LDA": 5.04, "HSE06": 6.66, "dielectric-dependent hybrid": 8.11, "G₀W₀": 7.8}, {"member": "n = 1 in 16 formula units, Mg₁₅ZnO₁₆", "r²SCAN+rVV10": 5.23, "PBEsol": 4.22, "LDA": 4.57, "HSE06": 6.27, "dielectric-dependent hybrid": 7.62}, {"member": "n = 2 in 16 formula units, Mg₁₄Zn₂O₁₆", "r²SCAN+rVV10": 4.82, "PBEsol": 3.85, "LDA": 4.2, "HSE06": 5.89, "dielectric-dependent hybrid": 7.14}, {"member": "n = 4 in 16 formula units, Mg₁₂Zn₄O₁₆", "r²SCAN+rVV10": 3.88, "PBEsol": 3.02, "LDA": 3.31, "HSE06": 5.05, "dielectric-dependent hybrid": 6.1}, {"member": "n = 8 in 16 formula units, Mg₈Zn₈O₁₆", "note": "As the cell repeats, its added Zn atoms form an endless network of sites under 4 Å apart.", "r²SCAN+rVV10": 2.74, "PBEsol": 1.97, "LDA": 2.23, "HSE06": 3.94, "dielectric-dependent hybrid": 4.6}], "agreement": {"margin": 0.02, "all methods": {"on_each_member's_sign": {"agree": 5, "disagree": 0}, "on_each_pair's_order": {"agree": 10, "disagree": 0}}, "PBEsol against r²SCAN+rVV10": {"on_each_member's_sign": {"agree": 5, "disagree": 0}, "on_each_pair's_order": {"agree": 10, "disagree": 0}, "mean_difference": -0.942, "mean_absolute_difference_as_percent_of_the_mean_size": 21.0, "mean_absolute_difference_in_changes_between_members_as_percent_of_their_mean_size": 11.0}, "LDA against r²SCAN+rVV10": {"on_each_member's_sign": {"agree": 5, "disagree": 0}, "on_each_pair's_order": {"agree": 10, "disagree": 0}, "mean_difference": -0.614, "mean_absolute_difference_as_percent_of_the_mean_size": 13.7, "mean_absolute_difference_in_changes_between_members_as_percent_of_their_mean_size": 6.6}, "HSE06 against r²SCAN+rVV10": {"on_each_member's_sign": {"agree": 5, "disagree": 0}, "on_each_pair's_order": {"agree": 10, "disagree": 0}, "mean_difference": 1.08, "mean_absolute_difference_as_percent_of_the_mean_size": 24.0, "mean_absolute_difference_in_changes_between_members_as_percent_of_their_mean_size": 9.6}, "dielectric-dependent hybrid against r²SCAN+rVV10": {"on_each_member's_sign": {"agree": 5, "disagree": 0}, "on_each_pair's_order": {"agree": 10, "disagree": 0}, "mean_difference": 2.23, "mean_absolute_difference_as_percent_of_the_mean_size": 49.7, "mean_absolute_difference_in_changes_between_members_as_percent_of_their_mean_size": 16.3}}}]}